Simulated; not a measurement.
{"material": "amorphous Al₇₄La₁₉Si₇ oxide", "family": "amorphous high-κ oxides", "design": {"base": "Al", "second": "La", "second_percent": 19, "third": "Si", "third_percent": 7, "fourth": null, "fourth_percent": 0, "nitrogen": 0}, "nominal_atomic_percent": {"Al": 29.19, "La": 7.5, "O": 60.55, "Si": 2.76}, "method": "One cell of this glass, which learned potentials quenched from the melt and DFT then relaxed. One cell's values scatter about the glass's. Springs kept the hot anions from pairing. So fast a quench leaves more disorder than a real glass has, and the composition may really crystallise or unmix. VASP then calculated the cells in r²SCAN+rVV10 at one k-point, without spin. A cell counts as relaxed if no force is over 0.15 eV/Å. A learned potential proposes how the ions follow a strain or a field, and directions in which it slides are pinned. That can leave one cell's modulus a fifth too high. The moduli are Voigt's averages, an upper bound. Neighbours are counted within 1.32 times the cation's usual distance to its three nearest anions, and their means are over the cations. The mean bond length averages each kind of bond's median. The formation energy is from the elements' crystals and molecules, whose runs had their own cutoff and k-meshes, with no correction. The electrons' responses are plain r²SCAN's. The spectrum is of independent electrons on a finer mesh, with the empty bands raised by HSE06's shift. Tauc's line is fitted where α is 30,000 to 200,000 per cm, and no gap is given where it ends well below the cells' lowest transitions. The index is at 633 nm, from ε∞ in a finite field, with that spectrum's dispersion.", "check_against_measurements": {"summary": "Against measurements on dense films and bulk glasses of oxides and oxynitrides, this method's mean error, and its root-mean-square error in a change, were: density 1% low and 5% (45 cases); Young's modulus 18% low and 21% (29 cases); index 1% high and 3% (34 cases); dielectric constant κ 3% low and 37% (76 cases); Tauc gap 13% low and 23% (31 cases, and 1 with no value). Over amorphous materials of all sorts, they were 1% high and 2% for 50 bond lengths, and 1% high and 13% for 53 coordination numbers. No formation energy or thermal conductivity was compared.", "properties": {"density": {"bar": "met", "least_change_taken_as_resolved": "12%"}, "Young's modulus": {"bar": "missed, with an error in a change of 21% (23% among films), against a bar of 11% and 64% for predicting no change", "least_change_taken_as_resolved": "26%"}, "refractive index": {"bar": "missed, with an error in a change of 4.1% among films, against a bar of 3.5% and 19% for predicting no change", "least_change_taken_as_resolved": "7%"}, "dielectric constant κ": {"bar": "missed, with an error in a change of 37% (45% among films), against a bar of 15% and 90% for predicting no change", "least_change_taken_as_resolved": "57%"}, "Tauc gap": {"bar": "missed, with an error in a change of 23%, against a bar of 9% and 39% for predicting no change", "least_change_taken_as_resolved": "26%"}, "mean bond length": {"bar": "missed, with an error in a change of 2.7% among films, against a bar of 2% and 22% for predicting no change", "least_change_taken_as_resolved": "4%"}, "mean coordination number": {"bar": "missed, with an error in a change of 13% (15% among films), against a bar of 10% and 69% for predicting no change", "least_change_taken_as_resolved": "17%"}}}, "atoms_in_the_cell": {"Al": 30, "La": 8, "O": 63, "Si": 3}, "density_g_per_cm3": 3.925, "youngs_modulus_gpa": 126.272, "mean_coordination": 4.951, "mean_bond_length_angstrom": 2.0, "formation_energy_ev_per_atom": -3.324, "bulk_modulus_gpa": 98.73, "shear_modulus_gpa": 49.063, "failures": [], "structure_from_the_learned_potential": {"cubic_cell_side_angstrom": 10.839, "positions_angstrom": {"Al": [[4.896, 9.045, 7.103], [1.793, 8.842, 6.012], [10.08, 8.8, 4.521], [4.869, 10.621, 9.536], [5.348, 7.696, 9.416], [5.199, 2.506, 9.649], [2.687, 8.102, 8.622], [8.744, 2.265, 2.565], [5.802, 7.087, 1.385], [4.433, 5.173, 7.808], [4.461, 9.472, 1.51], [6.938, 0.605, 0.825], [2.794, 7.115, 0.632], [2.109, 10.029, 0.214], [7.111, 3.922, 7.937], [10.436, 7.614, 9.088], [10.517, 10.658, 2.39], [6.775, 0.878, 7.476], [10.681, 6.224, 6.239], [8.175, 7.263, 2.998], [10.807, 7.472, 1.675], [2.552, 10.327, 3.574], [9.488, 4.87, 3.699], [4.858, 4.888, 0.046], [1.417, 3.933, 4.778], [4.27, 4.678, 4.833], [0.028, 1.488, 0.173], [0.442, 0.782, 5.235], [6.659, 4.664, 3.005], [4.356, 7.986, 4.403]], "La": [[1.312, 4.314, 1.369], [7.145, 6.827, 6.055], [10.456, 3.741, 8.373], [10.51, 10.679, 8.004], [3.37, 1.718, 6.419], [8.551, 5.533, 0.174], [6.963, 10.381, 4.004], [4.596, 2.19, 2.517]], "O": [[1.735, 0.016, 9.428], [10.062, 6.317, 7.926], [3.843, 1.457, 9.066], [7.469, 7.603, 1.48], [2.091, 8.32, 10.393], [8.929, 2.872, 4.29], [9.661, 6.395, 2.558], [10.207, 2.245, 1.574], [3.829, 0.612, 4.072], [2.955, 4.051, 3.829], [9.11, 8.813, 9.07], [1.739, 2.204, 10.813], [9.324, 5.794, 5.212], [5.813, 10.583, 1.928], [0.369, 7.804, 5.494], [4.739, 4.174, 9.212], [8.347, 8.428, 4.308], [8.318, 10.572, 0.171], [4.881, 3.108, 0.486], [8.952, 0.415, 2.959], [8.298, 4.192, 2.4], [8.103, 4.198, 9.311], [10.663, 4.542, 10.544], [10.093, 1.713, 6.377], [10.481, 8.883, 2.747], [7.46, 1.208, 5.842], [4.606, 6.369, 4.974], [7.166, 6.103, 3.811], [2.747, 8.81, 4.457], [0.278, 4.301, 3.494], [10.186, 1.612, 9.437], [6.024, 6.315, 10.39], [1.5, 2.24, 5.223], [5.083, 8.208, 2.795], [5.284, 10.789, 7.463], [1.547, 6.798, 1.818], [2.714, 9.642, 1.97], [7.968, 10.828, 8.343], [1.601, 10.624, 6.267], [7.073, 1.93, 2.003], [10.039, 10.265, 5.419], [6.055, 1.009, 10.189], [6.19, 2.424, 8.055], [3.228, 5.445, 0.402], [5.615, 3.719, 4.05], [0.944, 4.885, 6.195], [4.445, 7.922, 0.507], [5.648, 5.32, 1.729], [10.291, 7.296, 10.832], [3.793, 6.618, 8.682], [0.941, 8.379, 8.122], [6.145, 5.191, 7.25], [6.403, 9.241, 9.906], [3.868, 10.582, 0.176], [8.379, 3.531, 6.778], [5.531, 8.939, 5.39], [3.825, 4.128, 6.473], [4.161, 9.114, 8.914], [0.951, 0.254, 3.571], [3.218, 8.383, 6.871], [1.691, 2.323, 8.081], [6.058, 7.875, 7.759], [0.468, 10.693, 0.802]], "Si": [[8.703, 2.314, 5.783], [7.923, 9.794, 9.636], [2.234, 1.567, 9.386]]}}, "structure_relaxed_by_dft": {"cubic_cell_side_angstrom": 10.842, "positions_angstrom": {"Al": [[4.901, 9.043, 7.108], [1.794, 8.847, 6.026], [10.087, 8.806, 4.527], [4.873, 10.623, 9.539], [5.35, 7.698, 9.429], [5.205, 2.503, 9.649], [2.692, 8.106, 8.622], [8.738, 2.264, 2.573], [5.795, 7.088, 1.4], [4.429, 5.174, 7.806], [4.46, 9.474, 1.511], [6.944, 0.6, 0.827], [2.799, 7.119, 0.636], [2.106, 10.028, 0.217], [7.107, 3.919, 7.934], [10.447, 7.621, 9.09], [10.513, 10.667, 2.391], [6.773, 0.878, 7.472], [10.687, 6.23, 6.239], [8.183, 7.262, 2.998], [10.803, 7.483, 1.672], [2.549, 10.332, 3.573], [9.491, 4.867, 3.7], [4.859, 4.886, 0.045], [1.419, 3.933, 4.782], [4.273, 4.68, 4.831], [0.027, 1.494, 0.181], [0.445, 0.787, 5.239], [6.661, 4.661, 3.002], [4.346, 7.987, 4.411]], "La": [[1.308, 4.33, 1.368], [7.153, 6.822, 6.056], [10.466, 3.743, 8.368], [10.52, 10.688, 8.004], [3.368, 1.722, 6.434], [8.54, 5.537, 0.165], [6.968, 10.376, 4.005], [4.589, 2.209, 2.518]], "O": [[1.736, 0.016, 9.438], [10.061, 6.33, 7.924], [3.848, 1.45, 9.077], [7.459, 7.608, 1.488], [2.096, 8.32, 10.393], [8.936, 2.877, 4.291], [9.665, 6.388, 2.546], [10.205, 2.24, 1.583], [3.834, 0.619, 4.058], [2.958, 4.048, 3.828], [9.129, 8.829, 9.063], [1.746, 2.205, 10.834], [9.332, 5.8, 5.211], [5.832, 10.555, 1.918], [0.369, 7.812, 5.504], [4.735, 4.173, 9.211], [8.358, 8.43, 4.306], [8.331, 10.586, 0.164], [4.896, 3.109, 0.482], [8.95, 0.416, 2.967], [8.298, 4.19, 2.4], [8.085, 4.194, 9.32], [10.671, 4.553, 10.538], [10.102, 1.716, 6.382], [10.484, 8.889, 2.751], [7.46, 1.21, 5.84], [4.596, 6.369, 4.979], [7.166, 6.104, 3.804], [2.743, 8.821, 4.463], [0.282, 4.3, 3.498], [10.206, 1.623, 9.44], [6.024, 6.31, 10.393], [1.502, 2.243, 5.223], [5.055, 8.198, 2.795], [5.288, 10.787, 7.469], [1.542, 6.806, 1.81], [2.71, 9.647, 1.971], [7.974, 10.835, 8.334], [1.609, 10.634, 6.268], [7.066, 1.922, 2.012], [10.05, 10.269, 5.428], [6.059, 1.006, 10.195], [6.189, 2.421, 8.054], [3.229, 5.447, 0.411], [5.621, 3.723, 4.06], [0.94, 4.884, 6.198], [4.452, 7.924, 0.499], [5.641, 5.319, 1.736], [10.284, 7.31, 10.833], [3.781, 6.613, 8.684], [0.949, 8.385, 8.122], [6.14, 5.187, 7.247], [6.412, 9.241, 9.909], [3.869, 10.571, 0.171], [8.38, 3.532, 6.784], [5.529, 8.941, 5.392], [3.83, 4.12, 6.469], [4.173, 9.109, 8.914], [0.947, 0.257, 3.57], [3.226, 8.386, 6.871], [1.698, 2.34, 8.097], [6.064, 7.87, 7.767], [0.471, 10.702, 0.808]], "Si": [[8.71, 2.314, 5.786], [7.932, 9.802, 9.634], [2.238, 1.57, 9.4]]}}, "run_times": ["melt and quench on the learned potential PET-MAD-S 1.6 (with VASP's single points, to correct its pressure), 6 runs (99 to 104 atoms): 3,023 to 7,752 s each on 4 vCPUs (AMD EPYC).", "r²SCAN+rVV10 relaxation in VASP, 6 runs (99 to 104 atoms): 223 to 892 s each on 16 vCPUs (AMD EPYC).", "r²SCAN response to a field in VASP, 4 runs (99 to 104 atoms): 893 to 1,192 s each on 16 vCPUs (AMD EPYC, Intel Xeon).", "r²SCAN+rVV10 force constants in VASP, 4 runs (99 to 104 atoms): 502 to 995 s each on 16 vCPUs (AMD EPYC).", "r²SCAN+rVV10 elastic constants in VASP, 6 runs (99 to 104 atoms): 426 to 1,686 s each on 16 vCPUs (AMD EPYC, Intel Xeon).", "HSE06 levels in VASP, 4 runs (99 to 104 atoms): 95 to 282 s each on 16 vCPUs (AMD EPYC, Intel Xeon).", "r²SCAN optical spectrum in VASP, 4 runs (99 to 104 atoms): 353 to 1,542 s each on 16 vCPUs (AMD EPYC, Intel Xeon)."]}